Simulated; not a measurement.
{"formula": "Na2UF8", "space_group": "I4/mmm", "property": "large polarons", "method": {"name": "r²SCAN, by Fröhlich's model and Feynman's solution of it, from the band masses, the Born charges and the vibrations at Γ", "program": "dft", "known_error": "In our tests on six simple semiconductors and halides, the electrons' coupling lay within 20% of the value that follows from measurements in five (listed by Devreese, arXiv:cond-mat/0004497) and was half of it in CuCl (whose measured phonon we took from memory), and holes, edges of d or f bands and compounds of Pb, Bi or Po weren't tested."}, "notes": ["Spin–orbit coupling is left out. Where an edge is made of the levels of U, other than s levels, it can change that carrier's mass severalfold, and the other values change with the mass.", "Masses are in electron masses, at the polar phonons' energy from each band edge, and α is the Fröhlich coupling. The model leaves out short-range forces, which can trap a carrier whatever its α.", "Here k is in the reciprocal vectors of the cell that is given.", "The remaining notes are on the crystal's structure and ground state.", "In our tests against measurement, r²SCAN bound uranium's fluorides and chlorides too strongly, by 0.06 to 0.24 eV per atom, and most at its highest valences.", "Where empty 5f levels set the gap, that in r²SCAN can be far narrower than a hybrid functional's, and we haven't tested it against measurement.", "With spin–orbit coupling a gap in r²SCAN is usually too narrow, so it needn't be nearer the real one than the gap without."], "caution": "Some of these results are doubtful; see the notes after them.", "values": {"electron_frohlich_coupling": null, "electron_polaron_binding_meV": null, "electron_polaron_mass_m_e": null, "hole_frohlich_coupling": 8.53, "hole_polaron_binding_meV": null, "hole_polaron_mass_m_e": null, "mean_longitudinal_polar_phonon_meV": 48}, "structure": {"cell": {"a": 5.497, "c": 10.466}, "sites": [["Na", "4d", 0, 0.5, 0.25], ["U", "2a", 0, 0, 0], ["F", "16m", 0.2215, 0.2215, 0.1182]], "relaxed_in": "r²SCAN", "starting_structure": "a calculated one from the Materials Project"}, "ground_state": {"method": "r²SCAN", "program": "dft", "energy_above_hull_meV_per_atom": 0, "magnetic_order": "none"}, "notes_on_the_results": {"notes": ["ε∞ is 2.30 and ε₀ is 5.08, and 1/ε∞ − 1/ε₀, as a mean over directions, is 0.236. The longitudinal polar modes that screen most lie between 25 and 68 meV.", "Electrons, at Γ: the conductivity mass is 16, and α uses ⟨√m⟩² = 17. Summed over the polar modes, α is 16.73, and with a mean phonon of 48 meV the length √(ħ/2mω) is 2.2 Å. The polaron is bound by 1560 meV, and its mass is 22000. The polaron's binding and mass are unsure, since so strongly coupled a carrier may well trap itself and hop, which a large polaron's model doesn't describe. None of these numbers for the electrons counts as a value, since in r²SCAN another valley at the zone-boundary point k = (0.5, 0.5, 0), or a flat stretch of the band, lies within 0.05 eV of their edge, and the model leaves that out.", "Holes, at Γ: the conductivity mass is 4.2, and α uses ⟨√m⟩² = 4.5. Summed over the polar modes, α is 8.53, and with a mean phonon of 48 meV the length √(ħ/2mω) is 4.2 Å. The polaron is bound by 509 meV, and its mass is 350. With the band's anisotropy, the coupling is taken to add to the polaron's mass as α = 9.48 would in a round band. The polaron's binding and mass count as no value, since so strongly coupled a carrier may well trap itself and hop, which a large polaron's model doesn't describe. Another valley at the zone-boundary point k = (0, 0, 1), 0.14 eV further from the gap, is left out.", "The lowest vibration at Γ, at 4i cm⁻¹, is too near zero to tell whether the crystal would distort."]}, "run_times": {"this_property": ["r²SCAN DFPT Γ-point phonons, permittivity and Born charges with their ground state (11 atoms, 75 k-points): 88 s on 16 vCPUs (AMD EPYC).", "r²SCAN single point with band energies, 7 runs (11 atoms, 75 k-points): from 5 s (bands at 3 k-points) to 10 s (bands at 32 k-points) on 4 vCPUs (AMD EPYC), summing to 51 s.", "Together these used 27 vCPU-minutes."]}}